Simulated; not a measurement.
{"formula": "CaFe2Si2", "space_group": "I4/mmm", "property": "magnetocrystalline anisotropy and orbital moments", "method": {"name": "r²SCAN with spin–orbit coupling, in the projected form, by second variation, summed by tetrahedra", "program": "dft", "known_error": "On 20 ferromagnetic metals in our tests, given their measured structures and orders, it had the measured easy direction for 16 and the anisotropy constant within a factor of two for 10, but another order can reverse its sign. r²SCAN has no unique form for spins that can tilt. On 60 random magnets with small cells, in the DFT code but with smearing, older PAW data and coarser k-meshes, the spin–orbit part in its multicollinear form, which we trust less, differed from the projected form's by a median of 21%, and had the other sign for 6. In the projected form, second variation came within 10% of self-consistent runs for 56 of the 58 of those that had both."}, "notes": ["These values belong to the calculated collinear order, which may well not be the real one, and another order would have others.", "In the calculated order, spins are opposed in half of the Fe–Fe pairs at 2.75 Å and in half at 3.90 Å. The real crystal's pattern can be another.", "The anisotropy is for 0 K, and includes the dipolar energy. We haven't tested the orbital moments against measurements.", "The remaining notes are on the crystal's structure and ground state.", "r²SCAN can give a metal moments that are too large, or that the real one lacks, and can choose the wrong order."], "caution": "The crystal's structure or ground state is in some doubt; see the notes after the results.", "values": {"anisotropy_constant_MJ_per_m3": 0.29, "anisotropy_energy_meV_per_magnetic_atom": 0.071, "easy_axis": "[0 1 0.42]", "hard_axis": "[0 3 −1]", "direction_is_clear_of_the_k_point_error": true, "orbital_moments_μB": {"spins along [0 1 0.42]": {"Fe": 0.058, "Si": -0.004}, "spins along a": {"Fe": 0.051, "Si": 0.001}}}, "structure": {"cell": {"a": 3.896, "c": 10.414}, "sites": [["Ca", "2a", 0, 0, 0], ["Fe", "4d", 0, 0.5, 0.25], ["Si", "4e", 0, 0, 0.3795]], "relaxed_in": "r²SCAN", "starting_structure": "a calculated one from the Materials Project"}, "ground_state": {"method": "r²SCAN", "program": "dft", "energy_above_hull_meV_per_atom": null, "magnetic_order": "antiferromagnetic"}, "notes_on_the_results": {"notes": ["Spin–orbit coupling is added to the collinear state by second variation. In r²SCAN the spin moments within atomic spheres are Fe ±2.35, Si ±0.03 μB.", "The easiest direction is [0 1 0.42]. Spins along a cost 0.071 meV per magnetic atom more, and along [0 3 −1], the hardest, 0.103. The barrier between the first two is K = 0.287 MJ/m³, to within about 0.015 from the k-points and how they are summed. The order has less symmetry than the crystal, and this is for the domain whose spins are reversed by the shortest step along b and kept by that along a.", "In meV per magnetic atom, the energy along a less that along [0 1 0.42] is made of +0.099 from spin–orbit coupling in second variation with smearing, −0.007 from removing the smearing and −0.021 from the dipolar fields between the atoms (without a sample's shape). Half the change in each element's spin–orbit energy is Ca −0.001, Fe +0.111, Si −0.013. That splits what two elements cause together equally between them, and would add up to the first part if second order were exact.", "Orbital moments are means over a site's atoms, projected on orthogonalised (Löwdin) atomic orbitals, in second variation, and positive where parallel to the atom's spin.", "The dipolar part is summed over the spin density of the run without spin–orbit coupling. It leaves out each atom's field on itself, taking an atom to be all the points that lie nearest to it. With touching spheres as the atoms, it would be −0.022 meV per magnetic atom, in place of −0.021.", "In its projected form, r²SCAN sees the spin density only along the direction that is being tested, so a tilt of the spins away from that direction has no exchange field.", "The finest k-mesh has 2,304 points. The directions' energies are summed on it by tetrahedra, which have no smearing but converge more slowly with the k-mesh. The density, the spin and orbital moments and the elements' shares have a Gaussian smearing of 0.1 eV. The PAW data and the cutoff, of 561 eV, are the defaults of the DFT code.", "The remaining notes are on the crystal's structure and ground state.", "In its magnetic order, a distortion strains the crystal by up to 1.4% and shifts atoms by up to 0.08 Å, which is averaged out in the structure that is given."]}, "run_times": {"this_property": ["r²SCAN single point (10 atoms, 288 k-points, spin-polarised): 28 s on 4 vCPUs (Intel Xeon).", "NumPy and SciPy, dipolar sum over the spin density: 6 s on 4 vCPUs (Intel Xeon).", "r²SCAN single point with force-theorem magnetic anisotropy, continued from the converged state (10 atoms, 288 k-points, 2,304-point k-mesh for the non-self-consistent bands, spin-polarised): 6.9 min on 4 vCPUs (Intel Xeon).", "Together these used 30 vCPU-minutes."]}}